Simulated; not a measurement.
{"material": "amorphous Ge₃₅Se₆₅", "family": "infrared chalcogenide glasses", "design": {"base": "Ge", "second": "Se", "second_percent": 65, "third": null, "third_percent": 0, "fourth": null, "fourth_percent": 0}, "nominal_atomic_percent": {"Ge": 35.0, "Se": 65.0}, "method": "One cell of this glass, which learned potentials quenched from the melt and DFT then relaxed. One cell's values scatter about the glass's. The melts were cooled under a load, which was chosen to bring six trial glasses near their measured densities. So fast a quench leaves more disorder than a real glass has, and the composition may really crystallise or unmix. VASP then calculated the cells in r²SCAN+rVV10 at one k-point, without spin. A cell counts as relaxed if no force is over 0.15 eV/Å. A learned potential proposes how the ions follow a strain or a field, and directions in which it slides are pinned. That can leave one cell's modulus a fifth too high. The moduli are Voigt's averages, an upper bound. Neighbours are counted within 0.4 Å of the sum of their covalent radii but not across four-membered rings, and their means are over the atoms. The mean bond length averages each kind of bond's median. The formation energy is from the elements' crystals and molecules, whose runs had their own cutoff and k-meshes, with no correction. The electrons' responses are plain r²SCAN's. The spectrum is of independent electrons on a finer mesh, with the empty bands raised by HSE06's shift. Tauc's line is fitted where α is 100,000 to 400,000 per cm. The index is at 1550 nm, from that spectrum alone. The index leaves out the defects' absorption, below the Tauc gap or under 0.25 eV in r²SCAN. A nearly gapless cell's index can be a fifth from the others'.", "check_against_measurements": {"summary": "Against measurements on chalcogenide films and glasses, this method's mean error, and its root-mean-square error in a change, were: density 3% low and 4% (32 cases, and 1 with no value); Young's modulus 14% low and 20% (32 cases); index 7% high and 11% (18 cases); dielectric constant κ 4% high and 24% (8 cases, and 2 with no value); Tauc gap 22% low and 29% (27 cases). Over amorphous materials of all sorts, they were 1% high and 2% for 50 bond lengths, and 1% high and 13% for 53 coordination numbers. Between like materials the Tauc gap did no better than predicting no change. There were too few cases to judge dielectric constant κ. No formation energy or thermal conductivity was compared.", "properties": {"density": {"bar": "met", "least_change_taken_as_resolved": "10%"}, "Young's modulus": {"bar": "missed, with an error in a change of 20%, against a bar of 13% and 44% for predicting no change", "least_change_taken_as_resolved": "22%"}, "refractive index": {"bar": "missed, with an error in a change of 11%, against a bar of 3.5% and 22% for predicting no change", "least_change_taken_as_resolved": "13%"}, "mean bond length": {"bar": "missed, with an error in a change of 2.7% among films, against a bar of 2% and 22% for predicting no change", "least_change_taken_as_resolved": "4%"}, "mean coordination number": {"bar": "missed, with an error in a change of 13% (15% among films), against a bar of 10% and 69% for predicting no change", "least_change_taken_as_resolved": "17%"}}, "failed": {"Tauc gap, between like materials": "an error in a change of 29%, against a bar of 9% and 24% for predicting no change"}}, "atoms_in_the_cell": {"Ge": 35, "Se": 65}, "density_g_per_cm3": 4.301, "youngs_modulus_gpa": 20.928, "mean_coordination": 2.68, "mean_bond_length_angstrom": 2.386, "formation_energy_ev_per_atom": -0.204, "static_dielectric_constant": 9.417, "refractive_index": 2.561, "tauc_gap_ev": 1.38, "bulk_modulus_gpa": 14.819, "shear_modulus_gpa": 8.275, "electronic_dielectric_constant": 6.401, "hse06_gap_between_levels_at_gamma_ev": 1.871, "failures": [], "structure_from_the_learned_potential": {"cubic_cell_side_angstrom": 14.322, "positions_angstrom": {"Ge": [[11.708, 0.147, 6.804], [0.454, 5.401, 3.897], [7.989, 13.162, 2.172], [2.553, 8.243, 3.314], [8.169, 10.738, 4.764], [8.599, 13.994, 13.019], [0.121, 1.635, 13.744], [13.89, 1.072, 7.655], [2.339, 8.395, 7.211], [3.172, 14.296, 7.283], [13.129, 10.885, 6.774], [8.385, 7.096, 11.102], [10.438, 5.011, 5.246], [5.266, 7.135, 8.905], [13.455, 10.319, 0.485], [8.121, 4.913, 14.016], [4.211, 5.013, 2.908], [10.41, 8.742, 4.623], [13.169, 0.853, 11.085], [11.911, 11.967, 2.872], [6.479, 0.021, 8.481], [5.169, 3.333, 13.26], [11.224, 7.521, 12.116], [3.481, 10.231, 14.224], [2.557, 3.568, 0.722], [6.834, 11.613, 13.371], [7.648, 5.051, 3.398], [12.945, 2.74, 4.854], [2.099, 5.776, 9.606], [14.28, 8.116, 13.945], [1.007, 12.799, 0.633], [5.655, 13.559, 4.879], [4.526, 3.222, 8.869], [13.801, 8.424, 9.545], [9.873, 0.021, 9.742]], "Se": [[2.033, 8.896, 12.931], [9.336, 12.733, 4.126], [4.139, 6.811, 4.396], [13.344, 2.553, 9.448], [0.498, 0.622, 1.53], [11.199, 10.358, 1.135], [3.784, 2.229, 6.857], [5.847, 3.539, 3.619], [2.61, 3.542, 10.241], [11.984, 6.152, 13.923], [3.772, 7.074, 10.704], [9.176, 8.471, 12.859], [1.65, 9.481, 5.196], [4.109, 5.404, 0.512], [3.274, 13.606, 5.006], [8.764, 9.27, 3.004], [13.111, 3.9, 2.819], [12.112, 4.115, 6.589], [8.042, 12.834, 9.432], [1.836, 6.082, 7.261], [11.991, 13.274, 10.233], [2.263, 3.631, 3.138], [4.668, 8.788, 7.298], [10.405, 4.389, 13.662], [7.612, 6.45, 1.468], [7.552, 6.699, 5.155], [1.077, 0.491, 11.892], [13.885, 12.108, 13.254], [12.435, 10.04, 4.456], [7.222, 2.798, 0.157], [8.809, 5.625, 6.809], [12.185, 1.65, 13.082], [1.466, 9.646, 9.066], [9.053, 11.707, 12.498], [14.281, 6.257, 10.508], [6.156, 0.21, 2.775], [9.201, 9.532, 6.546], [4.176, 9.42, 2.041], [3.288, 12.614, 0.044], [12.769, 9.289, 11.617], [4.563, 12.971, 8.652], [0.878, 7.111, 2.066], [10.989, 12.247, 7.019], [10.464, 6.304, 10.237], [6.213, 1.934, 9.946], [5.891, 11.19, 5.104], [3.77, 1.67, 0.179], [0.44, 11.253, 2.348], [9.288, 1.421, 11.58], [7.219, 8.366, 9.496], [7.056, 0.582, 6.24], [12.262, 8.707, 7.799], [5.341, 9.928, 12.666], [1.107, 13.717, 8.327], [11.463, 6.731, 3.994], [9.396, 3.509, 3.726], [0.683, 2.206, 5.88], [6.958, 11.18, 1.359], [6.227, 13.878, 13.019], [10.034, 1.472, 7.903], [11.634, 0.815, 4.504], [0.624, 3.963, 13.823], [5.647, 5.057, 7.822], [6.93, 5.505, 12.003], [9.544, 0.048, 0.864]]}}, "structure_relaxed_by_dft": {"cubic_cell_side_angstrom": 14.363, "positions_angstrom": {"Ge": [[11.787, 0.185, 6.809], [0.519, 5.426, 3.956], [8.025, 13.146, 2.137], [2.518, 8.226, 3.307], [8.173, 10.763, 4.802], [8.621, 14.025, 13.045], [0.124, 1.637, 13.798], [13.959, 1.107, 7.666], [2.33, 8.417, 7.211], [3.217, 0.038, 7.27], [13.201, 10.871, 6.775], [8.374, 7.079, 11.167], [10.463, 4.999, 5.309], [5.261, 7.188, 8.941], [13.381, 10.364, 0.477], [8.17, 4.905, 14.086], [4.253, 5.027, 2.957], [10.399, 8.756, 4.682], [13.194, 0.842, 11.123], [11.832, 12.0, 2.872], [6.555, 0.079, 8.451], [5.214, 3.353, 13.404], [11.258, 7.483, 12.141], [3.404, 10.276, 14.262], [2.562, 3.586, 0.759], [6.787, 11.653, 13.412], [7.691, 5.063, 3.424], [13.027, 2.775, 4.847], [2.124, 5.765, 9.607], [14.167, 8.23, 13.812], [0.958, 12.832, 0.634], [5.698, 13.625, 4.851], [4.607, 3.267, 8.842], [13.899, 8.388, 9.576], [9.917, 0.025, 9.745]], "Se": [[1.966, 8.965, 12.926], [9.402, 12.73, 4.095], [4.15, 6.854, 4.41], [13.396, 2.553, 9.499], [0.508, 0.628, 1.552], [11.145, 10.308, 1.195], [3.863, 2.276, 6.83], [5.882, 3.565, 3.719], [2.676, 3.53, 10.22], [12.112, 6.185, 13.947], [3.769, 7.074, 10.733], [9.222, 8.43, 12.924], [1.607, 9.478, 5.201], [4.135, 5.426, 0.567], [3.313, 13.705, 4.991], [8.705, 9.229, 3.08], [13.21, 3.96, 2.831], [12.156, 4.084, 6.624], [8.081, 12.89, 9.403], [1.787, 6.105, 7.274], [12.013, 13.292, 10.262], [2.327, 3.607, 3.176], [4.656, 8.842, 7.332], [10.446, 4.424, 13.701], [7.618, 6.452, 1.48], [7.672, 6.717, 5.184], [1.073, 0.491, 11.935], [13.769, 12.219, 13.349], [12.426, 10.048, 4.45], [7.274, 2.784, 0.221], [8.76, 5.465, 6.847], [12.226, 1.676, 13.121], [1.495, 9.653, 9.104], [9.016, 11.728, 12.52], [0.01, 6.242, 10.579], [6.228, 0.209, 2.744], [9.215, 9.593, 6.606], [4.127, 9.401, 2.013], [3.228, 12.656, 0.006], [12.829, 9.285, 11.651], [4.616, 13.102, 8.668], [0.83, 7.087, 2.095], [11.079, 12.318, 6.975], [10.453, 6.304, 10.258], [6.374, 2.034, 9.872], [5.9, 11.264, 5.117], [3.781, 1.682, 0.235], [0.436, 11.216, 2.299], [9.343, 1.41, 11.605], [7.203, 8.394, 9.586], [7.115, 0.603, 6.19], [12.352, 8.678, 7.853], [5.26, 9.996, 12.695], [1.155, 13.787, 8.305], [11.538, 6.771, 4.153], [9.464, 3.536, 3.706], [0.721, 2.26, 5.908], [6.948, 11.167, 1.347], [6.243, 13.953, 13.103], [10.107, 1.51, 7.933], [11.739, 0.831, 4.499], [0.612, 3.976, 13.911], [5.548, 5.161, 7.734], [6.919, 5.477, 12.079], [9.605, 14.355, 0.841]]}}, "run_times": ["melt and quench on a learned NEP in LAMMPS, and an anneal on PET-MAD-S 1.6, 6 runs (100 atoms): 713 to 1,383 s each on 4 vCPUs (AMD EPYC, Intel Xeon).", "r²SCAN+rVV10 relaxation in VASP, 6 runs (100 atoms): 389 to 2,825 s each on 16 vCPUs (AMD EPYC, Intel Xeon).", "r²SCAN response to a field in VASP, 4 runs (100 atoms): 1,396 to 2,297 s each on 16 vCPUs (AMD EPYC).", "r²SCAN+rVV10 force constants in VASP, 4 runs (100 atoms): 418 to 488 s each on 16 vCPUs (AMD EPYC, Intel Xeon).", "r²SCAN+rVV10 elastic constants in VASP, 6 runs (100 atoms): 781 to 1,011 s each on 16 vCPUs (AMD EPYC, Intel Xeon).", "HSE06 levels in VASP, 4 runs (100 atoms): 139 to 210 s each on 16 vCPUs (AMD EPYC, Intel Xeon).", "r²SCAN optical spectrum in VASP, 4 runs (100 atoms): 366 to 671 s each on 16 vCPUs (AMD EPYC, Intel Xeon)."]}